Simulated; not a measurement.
{"formula": "LiBa4Ga5Se12", "space_group": "P-42_1c", "property": "relaxed structure and ground state", "method": {"name": "PBE+D3", "program": "dft", "in_general": "The crystal is relaxed with density functional theory in a plane-wave PAW code, using PBE+D3, with spin. That is PBE, a GGA functional, with the D3(BJ) correction for dispersion forces. DFT starts from a learned potential's guess (PET-MAD or PET-OMat) where that lies near the starting structure, and from the starting structure too where the guess goes far. A few collinear magnetic orders are tried wherever a moment survives, and the relaxation keeps the starting symmetry unless such an order lowers it. All this is at 0 K, for perfectly ordered crystals, without zero-point energy, spin–orbit coupling or a Hubbard U."}, "values": {"volume_Å3_per_atom": 27.3, "density_g_per_cm3": 5.12, "formation_energy_eV_per_atom": -1.243, "band_gap_eV": 1.88, "least_direct_gap_eV": 1.88, "magnetic_order": "none"}, "structure": {"cell": {"a": 13.593, "c": 6.501}, "sites": [["Li", "2a", 0, 0, 0], ["Ba", "8e", 0.0197, 0.307, 0.0493], ["Ga", "2b", 0, 0, 0.5], ["Ga", "8e", 0.1436, 0.7563, 0.551], ["Se", "8e", 0.0126, 0.6415, 0.5482], ["Se", "8e", 0.0967, 0.904, 0.7394], ["Se", "8e", 0.1949, 0.7962, 0.2036]], "relaxed_in": "PBE+D3", "starting_structure": "a measured one from the Crystallography Open Database", "before_relaxation": {"space_group": "P-42_1c", "cell": {"a": 13.591, "c": 6.515}, "sites": [["Li", "2a", 0, 0, 0], ["Ba", "8e", 0.0224, 0.2997, 0.0478], ["Ga", "2b", 0, 0, 0.5], ["Ga", "8e", 0.1416, 0.7566, 0.553], ["Se", "8e", 0.0123, 0.6405, 0.5455], ["Se", "8e", 0.0896, 0.9, 0.7392], ["Se", "8e", 0.196, 0.7919, 0.2097]]}}, "measured": ["Measured at 93 K: a = 13.591 Å and c = 6.515 Å (Yin et al., Dalton Transactions, 2012; COD 7018053). The relaxed volume is 0.2% smaller. In the measured cell, the relaxed fractional coordinates put every atom within 0.12 Å of its measured place."], "notes_on_the_results": {"notes": ["Relaxed LiBa₄Ga₅Se₁₂: space group P-42_1c, 44 atoms in the primitive cell, 27.30 Å³ per atom, 5.12 g/cm³", "Neighbours: Li has 4 Se at 2.51 Å [LiSe₄ tetrahedron, angles 95 to 117°]. Ba has 9 Se (7 at 3.25 to 3.39 and 2 at 3.85 to 4.20 Å), 3 Ga (1 at 3.81, 1 at 4.02 and 1 at 4.04 Å) and 1 Li at 4.19 Å [1 more Se at 4.85 Å]. Ga1 and Ga2 have 4 Se at 2.37 to 2.45 Å [GaSe₄ tetrahedron, angles 100 to 115°]. Se1 has 1 Ga at 2.37 Å and 4 Ba at 3.25 to 3.36 Å. Se2 has 2 Ga at 2.42 and 2.44 Å, 1 Li at 2.51 Å and 2 Ba at 3.34 and 3.85 Å. Se3 has 2 Ga at 2.43 and 2.45 Å (107° apart) and 3 Ba (1 at 3.36, 1 at 3.39 and 1 at 4.20 Å). The shortest Li–Ga distance is 3.25 Å and Ga–Ga 3.86 Å.", "Formation energy: −1.243 eV per atom, from bcc Li (space group Im-3m), bcc Ba (space group Im-3m), α-Ga (space group Cmce) and trigonal Se (space group P3_121).", "Magnetism: no moments survive from a start with parallel spins.", "Band gap (PBE+D3): 1.88 eV, direct, at Γ."]}, "run_times": {"this_calculation": ["The learned potential PET-MAD, first guess at the structure, which DFT may not use (44 atoms): 14 s on 4 vCPUs (Intel Xeon).", "PBE+D3 single point, 2 runs (44 atoms): 53 s (8 k-points, spin-polarised) and 1.7 min (32 k-points) on 4 vCPUs.", "PBE+D3 relaxation (44 atoms, 8 k-points, 6 steps): 46 s on 16 vCPUs (AMD EPYC).", "PBE+D3 single point with band energies (44 atoms, 8 k-points, bands at 46 k-points): 65 s on 16 vCPUs (AMD EPYC).", "PBE+D3 single point with band energies (44 atoms, 8 k-points, bands at 5 k-points): 2.6 min on 4 vCPUs (Intel Xeon).", "s-dftd3, D3 dispersion energies at several volumes (44 atoms): 2 s on 4 vCPUs (AMD EPYC).", "Together these used 52 vCPU-minutes."]}}